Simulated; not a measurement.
{"formula": "Ag2IrO5", "space_group": "C2/c", "property": "electric field gradients and quadrupole couplings", "method": {"name": "r²SCAN", "program": "dft", "known_error": "These runs use's own PAW data, which differ from the ground state's."}, "notes": ["The gradients are for atoms at rest. Vzz is the tensor's principal value of largest size. A coupling is the size of eQVzz/h, for the isotope's tabulated quadrupole moment Q (Stone, IAEA, INDC(NDS)-0833, 2021). A site's number counts its element's sites in the structure's order.", "Spin–orbit coupling is left out, which can move the gradients at and beside Ir. In our tests it moved some heavy elements' by next to nothing, and Bi's in Bi₂Se₃ by over half."], "caution": "Some of these results are doubtful; see the notes after them.", "structure": {"cell": {"a": 10.816, "b": 5.222, "c": 7.288, "beta": 109.47}, "sites": [["Ag", "8f", 0.1473, 0.4922, 0.317], ["Ir", "4a", 0, 0, 0], ["O", "4e", 0, 0.1002, 0.25], ["O", "8f", 0.1243, 0.27, 0.04], ["O", "8f", 0.1405, 0.2345, 0.5901]], "relaxed_in": "r²SCAN", "starting_structure": "a calculated one from the Alexandria database"}, "values": {"sites": {"Ag": {"Vzz_1e21_V_per_m2": 4.98, "asymmetry": 0.32}, "Ir": {"Vzz_1e21_V_per_m2": 15.7, "asymmetry": 0.49, "Vzz_axis": "at 42° to its shortest bond (to O)", "isotope": "191Ir", "quadrupole_coupling_size_MHz": 310, "highest_NQR_line_MHz": 161}, "O1": {"Vzz_1e21_V_per_m2": 9.6, "asymmetry": 0.24, "isotope": "17O", "quadrupole_coupling_size_MHz": 5.94, "highest_NQR_line_MHz": 1.76}, "O2": {"Vzz_1e21_V_per_m2": -7.55, "asymmetry": 0.4, "isotope": "17O", "quadrupole_coupling_size_MHz": 4.68, "highest_NQR_line_MHz": 1.36}, "O3": {"Vzz_1e21_V_per_m2": -4.41, "asymmetry": 0.74, "isotope": "17O", "quadrupole_coupling_size_MHz": 2.73, "highest_NQR_line_MHz": 0.754}}}, "ground_state": {"method": "r²SCAN", "program": "dft", "energy_above_hull_meV_per_atom": 69, "magnetic_order": "none"}, "notes_on_the_results": {"notes": ["By Löwdin's projections in the DFT code, Ir's d orbitals hold 6.60 electrons, and dxy + dx²−y² − (dxz + dyz)/2 − dz² is +0.24, with z along the axis of Vzz. These counts move charge from anions to cations, so they compare only between sites with like neighbours, and to about 0.03 electron. A positive imbalance makes Vzz more positive, but uneven p orbitals, which aren't counted, often outweigh it.", "The gradient at Ir is less sure than the known error says.", "At Ag, O1, O2 and O3, a coarser mesh of k-points may change the gradient by up to a quarter, or by 0.04 × 10²¹ V/m² where it is small.", "The remaining notes are on the crystal's structure and ground state.", "By the formula's charges, there are holes on its Ag or its anions, which r²SCAN may spread too far. So the real crystal may have moments or a gap, as most other salts with such holes do in our calculations."]}, "run_times": {"this_property": ["r²SCAN single point with electric field gradients (16 atoms, 980 k-points): 3.9 min on 4 vCPUs (Intel Xeon).", "r²SCAN single point with electric field gradients on a coarser k-mesh as a check (16 atoms, 480 k-points): 76 s on 4 vCPUs (Intel Xeon).", "r²SCAN single point (16 atoms, 480 k-points): 19 s on 16 vCPUs (AMD EPYC).", "Together these used 26 vCPU-minutes."]}}